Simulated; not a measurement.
{"material": "Hf₂Cu on β-Ga₂O₃(010)", "family": "contacts to zinc oxide and gallium oxide", "design": {"semiconductor": "beta-Ga2O3", "face": "(010)", "contact": "Hf2Cu"}, "name": "Hf₂Cu on β-Ga₂O₃(010)", "semiconductor": "beta-Ga2O3", "semiconductor_face": "(010)", "contact": "Hf2Cu", "contact_structure": "relaxed from COD 1524980", "contact_space_group": "I4/mmm", "spin": "none, so any magnetic order is left out", "terminating_element": null, "segregated_element": null, "method": "Periodic cells of alternating semiconductor and contact, each with two interfaces and its own orientation of the contact, which takes the strain. The learned potential PET-MAD chose each cell's endings and arrangement. The DFT code then relaxed all but the semiconductor's middle in r²SCAN (PAW, 480 eV). A barrier joins r²SCAN's Fermi level to the bulk's HSE06 band edges through the electrostatic potential in that middle. It and the interface energy are means of the cell's two interfaces. The interface energy is against the bulk semiconductor and the strained contact, whose strain energy is the learned potential's, at the chemical potentials given, which are in the middle of any range that is left free, and against the pure element for any added atoms. That with no reservoir has each cell at the potentials that favour it least, of those that the two crystals allow. A relaxation has settled once its forces are under 0.12 eV/Å and the next step promises under 0.03 eV, or once they are under 0.35 eV/Å and two steps have gained under 0.03 eV.", "check_against_measurements": {"summary": "This method failed its comparison with measurements on such contacts. Against published electron barriers of 28 contacts on ZnO and β-Ga₂O₃, it was 0.57 eV off (root mean square), and 0.28 eV too low on average. The difference between two contacts was 0.75 eV off, which is worse than the 0.25 eV of predicting none, as it makes barriers vary with the metal far more than measured ones do. Compounds and interface energies are unchecked. That comparison came before the search was made to favour stoichiometric faces, and a rerun of most of its cases was still worse than predicting none. The calculated gaps of ZnO and β-Ga₂O₃ are only 2.50 and 4.19 eV, against a measured 3.35 (as quoted in Allen's thesis, University of Canterbury, 2008) and 4.88 (as quoted by Mock et al., Physical Review B 96, 245205, 2017), so hole barriers are probably too low. So these values are this method's, and aren't known to be a real contact's.", "properties": {}}, "notes": ["every interface is clean and at 0 K; the search lets the outer 3 to 4 Å of each crystal mix, which for a reactive metal can take up most or all of the contact, as that may be only 11 Å thick", "the search is short and can miss the lowest arrangement, and the barriers have no image lowering or band bending", "the k-mesh is shifted to leave out the zone's centre, so states at a band's very edge aren't sampled; a negative barrier means that the Fermi level lies in the band, and its size is rough", "in choosing the cells, any more or less O than a stoichiometric face has was priced at whichever end of the semiconductor's range of chemical potentials favours it least"], "caution": "Some of these results are doubtful; see the notes after them.", "electron_barrier_eV": 0.16, "hole_barrier_eV": 4.03, "hse06_band_gap_eV": 4.19, "interface_energy_J_per_m2": -1.89, "interface_energy_with_no_reservoir_J_per_m2": -1.2, "values_are": "means over the cells", "cells_without_a_result": 0, "barrier_standard_error_eV": 0.19, "barrier_standard_error_is": "from the 0.27 eV by which such a contact's cells usually scatter", "chemical_potentials_against_the_elements_eV": {"Ga": -2.61, "O": -1.74, "Hf": -0.12, "Cu": -0.23}, "cells": [{"contact_face": "(101)", "contact_strains_percent": [-1.4, -4.2], "area_angstrom2": 69.1, "formula": "Cu16Ga53Hf43O83", "electron_barrier_eV": 0.12, "hole_barrier_eV": 4.07, "interface_energy_J_per_m2": -2.18, "rough_electron_barriers_at_the_semiconductors_upper_and_lower_faces_from_the_field_in_its_middle_eV": [0.05, 0.19], "depth_of_the_deepest_atom_whose_bonding_differs_from_the_bulks_angstrom": 4.6, "k_mesh": [6, 2, 1], "largest_force_eV_per_angstrom": 0.181, "relaxation_settled": false, "thickest_mixed_layer_angstrom": 3.2, "contact_atoms": 59, "contact_atoms_over_3.6_angstrom_from_the_semiconductors": 30, "structure_from_the_learned_potential": {"lattice_angstrom": [[5.808, 0.0, 0.0], [2.884, 11.902, 0.0], [2.0, -3.61, 37.565]], "species": ["Hf", "Hf", "Hf", "Hf", "Cu", "Cu", "Cu", "Cu", "Hf", "Hf", "O", "Hf", "Hf", "Hf", "Hf", "O", "Hf", "O", "O", "Ga", "Ga", "Ga", "Hf", "O", "O", "Ga", "Hf", "O", "O", "Ga", "Ga", "O", "Ga", "O", "O", "O", "Ga", "O", "O", "O", "O", "Ga", "Ga", "O", "Ga", "O", "Ga", "Ga", "Ga", "Ga", "Ga", "O", "O", "O", "O", "O", "O", "Ga", "Ga", "Ga", "Ga", "O", "O", "O", "O", "O", "O", "Ga", "Ga", "Ga", "Ga", "O", "O", "O", "O", "O", "O", "Ga", "Ga", "Ga", "Ga", "O", "O", "O", "O", "O", "O", "Ga", "Ga", "Ga", "Ga", "O", "O", "O", "O", "O", "O", "Ga", "Ga", "Ga", "Ga", "O", "O", "O", "O", "O", "O", "Ga", "Ga", "Ga", "Ga", "O", "O", "O", "O", "O", "O", "Ga", "Ga", "Ga", "Ga", "O", "O", "O", "O", "O", "O", "Ga", "Ga", "Ga", "Ga", "O", "O", "O", "O", "O", "O", "Ga", "Ga", "Ga", "O", "O", "Ga", "O", "O", "O", "Hf", "O", "Hf", "Hf", "Hf", "O", "O", "O", "O", "O", "Hf", "Hf", "Ga", "Hf", "Hf", "Hf", "Hf", "Cu", "Cu", "Cu", "Cu", "Hf", "Hf", "Hf", "Hf", "Hf", "Hf", "Hf", "Hf", "Cu", "Cu", "Cu", "Cu", "Hf", "Hf", "Hf", "Hf", "Hf", "Hf", "Hf", "Hf", "Cu", "Cu", "Cu", "Cu", "Hf", "Hf", "Hf", "Hf"], "cartesian_positions_angstrom": [[5.411, 10.784, -15.966], [3.255, 1.776, -15.819], [4.554, 7.714, -15.864], [3.917, 4.695, -15.824], [0.813, 0.869, -15.351], [3.051, 9.76, -15.382], [1.424, 4.104, -15.131], [2.259, 6.726, -14.671], [7.653, 11.673, -13.987], [6.487, 8.924, -13.904], [4.26, 4.246, -13.695], [5.594, 5.936, -13.639], [5.764, 2.703, -13.514], [4.834, 11.869, -12.871], [3.707, 8.44, -12.829], [8.104, 9.972, -12.698], [2.568, 4.644, -12.578], [1.727, 2.174, -12.571], [5.222, 9.81, -12.211], [7.066, 7.201, -11.681], [4.456, 1.01, -11.675], [5.697, 4.888, -11.016], [7.004, 10.022, -10.892], [1.539, 0.12, -10.738], [2.392, 3.917, -10.672], [3.708, 6.758, -10.804], [1.335, 2.134, -10.548], [2.595, 10.079, -9.376], [5.812, 9.979, -9.224], [4.31, 1.07, -9.239], [4.225, 10.911, -9.23], [5.997, 5.646, -9.21], [5.837, 7.607, -9.193], [3.081, 6.023, -9.147], [2.728, 2.106, -8.943], [5.898, 2.076, -8.949], [2.916, 4.178, -8.867], [7.176, 8.055, -7.754], [4.285, 0.067, -7.658], [4.299, 11.833, -7.638], [4.621, 7.88, -7.684], [5.788, 4.842, -7.587], [2.964, 7.096, -7.646], [4.198, 3.961, -7.523], [7.255, 10.05, -7.628], [1.587, 3.913, -7.5], [1.366, 1.859, -7.471], [4.312, 10.816, -6.082], [4.337, 1.064, -6.087], [2.966, 4.095, -5.996], [5.71, 7.836, -6.055], [2.704, 9.925, -6.145], [5.931, 1.969, -6.043], [5.909, 9.83, -6.136], [2.753, 2.046, -6.052], [2.868, 6.046, -6.125], [5.861, 5.914, -6.094], [5.802, 4.873, -4.557], [2.89, 7.029, -4.557], [7.328, 10.013, -4.557], [1.364, 1.888, -4.557], [4.192, 3.996, -4.557], [4.5, 7.906, -4.557], [1.58, 3.888, -4.557], [7.111, 8.013, -4.557], [4.309, 0.045, -4.557], [4.382, 11.857, -4.557], [4.339, 10.824, -3.038], [4.352, 1.078, -3.038], [2.982, 4.062, -3.038], [5.709, 7.839, -3.038], [2.729, 9.947, -3.038], [5.962, 1.955, -3.038], [5.926, 9.839, -3.038], [2.766, 2.062, -3.038], [2.847, 5.996, -3.038], [5.844, 5.906, -3.038], [5.802, 4.873, -1.519], [2.89, 7.029, -1.519], [7.328, 10.013, -1.519], [1.364, 1.888, -1.519], [4.192, 3.996, -1.519], [4.5, 7.906, -1.519], [1.58, 3.888, -1.519], [7.111, 8.013, -1.519], [4.309, 0.045, -1.519], [4.382, 11.857, -1.519], [4.339, 10.824, 0.0], [4.352, 1.078, 0.0], [2.982, 4.062, 0.0], [5.709, 7.839, 0.0], [2.729, 9.947, 0.0], [5.962, 1.955, 0.0], [5.926, 9.839, 0.0], [2.766, 2.062, 0.0], [2.847, 5.996, 0.0], [5.844, 5.906, 0.0], [5.802, 4.873, 1.519], [2.89, 7.029, 1.519], [7.328, 10.013, 1.519], [1.364, 1.888, 1.519], [4.192, 3.996, 1.519], [4.5, 7.906, 1.519], [1.58, 3.888, 1.519], [7.111, 8.013, 1.519], [4.309, 0.045, 1.519], [4.382, 11.857, 1.519], [4.339, 10.824, 3.038], [4.352, 1.078, 3.038], [2.982, 4.062, 3.038], [5.709, 7.839, 3.038], [2.729, 9.947, 3.038], [5.962, 1.955, 3.038], [5.926, 9.839, 3.038], [2.766, 2.062, 3.038], [2.847, 5.996, 3.038], [5.844, 5.906, 3.038], [5.802, 4.873, 4.557], [2.89, 7.029, 4.557], [7.328, 10.013, 4.557], [1.364, 1.888, 4.557], [4.192, 3.996, 4.557], [4.5, 7.906, 4.557], [1.58, 3.888, 4.557], [7.111, 8.013, 4.557], [4.309, 0.045, 4.557], [4.382, 11.857, 4.557], [4.31, 10.699, 6.033], [4.351, 1.142, 6.116], [3.014, 4.147, 6.031], [5.73, 7.779, 6.028], [2.655, 9.926, 6.099], [5.984, 1.913, 6.037], [5.928, 9.769, 6.049], [2.77, 2.138, 6.086], [2.875, 6.036, 6.069], [5.852, 5.854, 6.135], [6.206, 4.536, 7.432], [1.367, 2.198, 7.546], [7.288, 9.88, 7.638], [7.144, 7.915, 7.66], [4.255, 4.105, 7.672], [2.971, 6.878, 7.773], [4.598, 7.893, 7.698], [4.312, 11.192, 7.781], [4.331, 0.963, 8.069], [5.587, 11.926, 8.966], [6.672, 5.466, 9.102], [3.16, 4.715, 9.23], [5.832, 7.403, 9.242], [5.546, 1.53, 9.692], [4.5, 5.93, 10.248], [4.771, 3.262, 10.371], [1.398, 0.682, 10.427], [2.022, 3.557, 10.507], [4.218, 0.2, 10.561], [6.211, 4.718, 11.123], [7.504, 10.122, 11.164], [6.936, 7.376, 11.768], [3.366, 3.374, 12.139], [4.812, 9.369, 12.103], [3.839, 6.552, 12.157], [2.553, 0.405, 12.153], [2.47, 8.642, 13.404], [3.172, 11.246, 13.416], [1.806, 5.303, 13.444], [0.937, 2.64, 13.408], [5.079, 4.612, 14.189], [6.545, 10.528, 14.268], [4.466, 1.539, 14.321], [5.888, 7.501, 14.359], [2.513, 3.639, 15.375], [3.184, 6.681, 15.393], [3.952, 9.613, 15.381], [1.745, 0.728, 15.357], [6.601, 5.627, 16.232], [7.327, 8.821, 16.248], [8.059, 11.612, 16.271], [5.843, 2.884, 16.224], [4.347, 4.801, 17.538], [5.098, 7.76, 17.485], [5.796, 10.755, 17.534], [3.665, 1.798, 17.549], [1.562, 3.907, 18.375], [2.271, 6.9, 18.355], [3.017, 9.9, 18.382], [0.861, 0.966, 18.391], [5.904, 5.867, 19.663], [6.657, 8.994, 19.69], [4.467, 0.008, 19.737], [5.177, 2.89, 19.695], [3.425, 4.999, 20.518], [4.209, 7.99, 20.372], [4.922, 11.009, 20.513], [2.713, 2.111, 20.595]]}, "structure_relaxed_in_r2scan": {"lattice_angstrom": [[5.808, 0.0, 0.0], [2.884, 11.902, 0.0], [2.36, -3.69, 37.591]], "species": ["Hf", "Hf", "Hf", "Hf", "Cu", "Cu", "Cu", "Cu", "Hf", "Hf", "O", "Hf", "Hf", "Hf", "Hf", "O", "Hf", "O", "O", "Ga", "Ga", "Ga", "Hf", "O", "O", "Ga", "Hf", "O", "O", "Ga", "Ga", "O", "Ga", "O", "O", "O", "Ga", "O", "O", "O", "O", "Ga", "Ga", "O", "Ga", "O", "Ga", "Ga", "Ga", "Ga", "Ga", "O", "O", "O", "O", "O", "O", "Ga", "Ga", "Ga", "Ga", "O", "O", "O", "O", "O", "O", "Ga", "Ga", "Ga", "Ga", "O", "O", "O", "O", "O", "O", "Ga", "Ga", "Ga", "Ga", "O", "O", "O", "O", "O", "O", "Ga", "Ga", "Ga", "Ga", "O", "O", "O", "O", "O", "O", "Ga", "Ga", "Ga", "Ga", "O", "O", "O", "O", "O", "O", "Ga", "Ga", "Ga", "Ga", "O", "O", "O", "O", "O", "O", "Ga", "Ga", "Ga", "Ga", "O", "O", "O", "O", "O", "O", "Ga", "Ga", "Ga", "Ga", "O", "O", "O", "O", "O", "O", "Ga", "Ga", "Ga", "O", "O", "Ga", "O", "O", "O", "Hf", "O", "Hf", "Hf", "Hf", "O", "O", "O", "O", "O", "Hf", "Hf", "Ga", "Hf", "Hf", "Hf", "Hf", "Cu", "Cu", "Cu", "Cu", "Hf", "Hf", "Hf", "Hf", "Hf", "Hf", "Hf", "Hf", "Cu", "Cu", "Cu", "Cu", "Hf", "Hf", "Hf", "Hf", "Hf", "Hf", "Hf", "Hf", "Cu", "Cu", "Cu", "Cu", "Hf", "Hf", "Hf", "Hf"], "cartesian_positions_angstrom": [[5.349, 10.707, -15.877], [3.29, 1.684, -15.801], [4.555, 7.634, -15.844], [3.906, 4.598, -15.843], [0.834, 0.82, -15.342], [2.929, 9.58, -15.351], [1.388, 4.055, -15.164], [2.219, 6.696, -14.776], [7.678, 11.616, -14.016], [6.48, 8.882, -13.86], [4.248, 4.15, -13.696], [5.591, 5.817, -13.686], [5.722, 2.598, -13.563], [4.85, 11.751, -12.812], [3.689, 8.369, -12.839], [8.211, 10.002, -12.564], [2.513, 4.344, -12.637], [1.703, 2.251, -12.531], [5.279, 9.748, -12.149], [7.175, 7.042, -11.828], [4.471, 0.882, -11.685], [5.716, 4.928, -11.037], [7.04, 9.689, -10.848], [1.53, 0.112, -10.719], [2.308, 3.89, -10.632], [3.647, 6.751, -10.723], [1.217, 2.121, -10.529], [2.632, 10.012, -9.326], [5.865, 10.051, -9.158], [4.287, 1.043, -9.262], [4.244, 10.896, -9.226], [5.938, 5.638, -9.23], [5.766, 7.607, -9.279], [3.016, 5.972, -9.092], [2.687, 2.08, -8.949], [5.845, 2.106, -8.888], [2.903, 4.12, -8.867], [7.144, 8.042, -7.656], [4.297, 0.061, -7.651], [4.268, 11.839, -7.627], [4.593, 7.874, -7.669], [5.772, 4.845, -7.609], [2.936, 7.09, -7.633], [4.184, 3.956, -7.508], [7.256, 10.042, -7.644], [1.57, 3.917, -7.477], [1.35, 1.86, -7.474], [4.313, 10.815, -6.092], [4.337, 1.054, -6.106], [2.962, 4.092, -6.013], [5.72, 7.835, -6.104], [2.696, 9.95, -6.119], [5.931, 1.954, -6.018], [5.906, 9.837, -6.1], [2.75, 2.036, -6.026], [2.852, 6.034, -6.099], [5.852, 5.9, -6.09], [5.802, 4.873, -4.557], [2.89, 7.029, -4.557], [7.328, 10.013, -4.557], [1.364, 1.888, -4.557], [4.192, 3.996, -4.557], [4.5, 7.906, -4.557], [1.58, 3.888, -4.557], [7.111, 8.013, -4.557], [4.309, 0.045, -4.557], [4.382, 11.857, -4.557], [4.339, 10.824, -3.038], [4.352, 1.078, -3.038], [2.982, 4.062, -3.038], [5.709, 7.839, -3.038], [2.729, 9.947, -3.038], [5.962, 1.955, -3.038], [5.926, 9.839, -3.038], [2.766, 2.062, -3.038], [2.847, 5.996, -3.038], [5.844, 5.906, -3.038], [5.802, 4.873, -1.519], [2.89, 7.029, -1.519], [7.328, 10.013, -1.519], [1.364, 1.888, -1.519], [4.192, 3.996, -1.519], [4.5, 7.906, -1.519], [1.58, 3.888, -1.519], [7.111, 8.013, -1.519], [4.309, 0.045, -1.519], [4.382, 11.857, -1.519], [4.339, 10.824, 0.0], [4.352, 1.078, 0.0], [2.982, 4.062, 0.0], [5.709, 7.839, 0.0], [2.729, 9.947, 0.0], [5.962, 1.955, 0.0], [5.926, 9.839, 0.0], [2.766, 2.062, 0.0], [2.847, 5.996, 0.0], [5.844, 5.906, 0.0], [5.802, 4.873, 1.519], [2.89, 7.029, 1.519], [7.328, 10.013, 1.519], [1.364, 1.888, 1.519], [4.192, 3.996, 1.519], [4.5, 7.906, 1.519], [1.58, 3.888, 1.519], [7.111, 8.013, 1.519], [4.309, 0.045, 1.519], [4.382, 11.857, 1.519], [4.339, 10.824, 3.038], [4.352, 1.078, 3.038], [2.982, 4.062, 3.038], [5.709, 7.839, 3.038], [2.729, 9.947, 3.038], [5.962, 1.955, 3.038], [5.926, 9.839, 3.038], [2.766, 2.062, 3.038], [2.847, 5.996, 3.038], [5.844, 5.906, 3.038], [5.802, 4.873, 4.557], [2.89, 7.029, 4.557], [7.328, 10.013, 4.557], [1.364, 1.888, 4.557], [4.192, 3.996, 4.557], [4.5, 7.906, 4.557], [1.58, 3.888, 4.557], [7.111, 8.013, 4.557], [4.309, 0.045, 4.557], [4.382, 11.857, 4.557], [4.378, 10.731, 6.033], [4.293, 1.115, 6.197], [3.002, 4.136, 6.056], [5.716, 7.754, 6.054], [2.746, 9.924, 6.082], [5.913, 1.901, 5.996], [5.961, 9.751, 6.034], [2.718, 2.109, 6.116], [2.913, 6.045, 6.059], [5.884, 5.864, 6.109], [6.345, 4.536, 7.417], [1.24, 1.898, 7.517], [7.382, 9.768, 7.596], [7.17, 7.87, 7.689], [4.33, 4.036, 7.578], [3.011, 6.862, 7.782], [4.609, 7.952, 7.663], [4.611, 11.775, 7.514], [4.334, 0.893, 8.165], [5.844, 11.526, 9.063], [6.675, 5.439, 9.088], [3.283, 4.624, 9.151], [5.742, 7.349, 9.279], [5.645, 1.445, 9.882], [4.536, 5.789, 10.276], [4.809, 3.239, 10.294], [1.63, 0.602, 10.305], [2.121, 3.498, 10.431], [4.414, -0.042, 10.527], [6.328, 4.636, 11.097], [7.737, 10.026, 11.406], [7.099, 7.252, 11.733], [3.475, 3.266, 12.06], [4.995, 9.194, 12.132], [4.001, 6.44, 12.219], [2.542, 0.28, 12.186], [2.656, 8.44, 13.526], [3.419, 11.008, 13.489], [1.976, 5.156, 13.427], [1.222, 2.526, 13.4], [5.292, 4.435, 14.166], [6.708, 10.418, 14.298], [4.684, 1.375, 14.09], [6.084, 7.352, 14.352], [2.788, 3.472, 15.39], [3.427, 6.483, 15.443], [4.196, 9.449, 15.457], [1.988, 0.588, 15.418], [6.824, 5.463, 16.172], [7.577, 8.614, 16.186], [8.287, 11.559, 16.201], [6.064, 2.661, 16.11], [4.634, 4.647, 17.556], [5.359, 7.604, 17.493], [6.086, 10.574, 17.547], [3.966, 1.642, 17.527], [1.845, 3.716, 18.348], [2.518, 6.724, 18.378], [3.294, 9.736, 18.417], [1.169, 0.776, 18.425], [6.226, 5.662, 19.751], [6.996, 8.795, 19.788], [4.761, -0.116, 19.751], [5.483, 2.744, 19.776], [3.682, 4.865, 20.493], [4.512, 7.816, 20.381], [5.261, 10.833, 20.522], [3.006, 1.955, 20.552]]}}, {"contact_face": "(101)", "contact_strains_percent": [-1.5, -4.1], "area_angstrom2": 69.1, "formula": "Cu16Ga52Hf41O80", "electron_barrier_eV": 0.2, "hole_barrier_eV": 3.99, "interface_energy_J_per_m2": -1.61, "rough_electron_barriers_at_the_semiconductors_upper_and_lower_faces_from_the_field_in_its_middle_eV": [0.1, 0.3], "k_mesh": [6, 2, 1], "largest_force_eV_per_angstrom": 0.078, "relaxation_settled": true, "thickest_mixed_layer_angstrom": 3.3, "contact_atoms": 57, "contact_atoms_over_3.6_angstrom_from_the_semiconductors": 27, "structure_from_the_learned_potential": {"lattice_angstrom": [[5.808, 0.0, 0.0], [2.884, 11.902, 0.0], [-2.578, -5.792, 35.754]], "species": ["Hf", "Hf", "Hf", "Hf", "Cu", "Cu", "Cu", "O", "Hf", "Cu", "Hf", "O", "Ga", "Hf", "Hf", "O", "Hf", "Hf", "Ga", "O", "Hf", "O", "Ga", "O", "Hf", "Ga", "O", "O", "Ga", "Ga", "O", "O", "O", "O", "Ga", "O", "Ga", "Ga", "Ga", "Ga", "Ga", "O", "O", "O", "O", "O", "O", "Ga", "Ga", "Ga", "Ga", "O", "O", "O", "O", "O", "O", "Ga", "Ga", "Ga", "Ga", "O", "O", "O", "O", "O", "O", "Ga", "Ga", "Ga", "Ga", "O", "O", "O", "O", "O", "O", "Ga", "Ga", "Ga", "Ga", "O", "O", "O", "O", "O", "O", "Ga", "Ga", "Ga", "Ga", "O", "O", "O", "O", "O", "O", "Ga", "Ga", "Ga", "Ga", "O", "O", "O", "O", "O", "O", "Ga", "Ga", "Ga", "Ga", "O", "O", "O", "O", "O", "O", "Ga", "Ga", "Ga", "Ga", "O", "O", "O", "O", "O", "O", "Ga", "Ga", "O", "O", "Ga", "O", "O", "O", "O", "Ga", "Ga", "O", "O", "O", "Ga", "Hf", "O", "Hf", "Ga", "O", "Hf", "O", "Hf", "Hf", "O", "Ga", "Hf", "Hf", "Hf", "Hf", "Cu", "Cu", "Cu", "Cu", "Hf", "Hf", "Hf", "Hf", "Hf", "Hf", "Hf", "Hf", "Cu", "Cu", "Cu", "Cu", "Hf", "Hf", "Hf", "Hf", "Hf", "Hf", "Hf", "Hf", "Cu", "Cu", "Cu", "Cu", "Hf", "Hf", "Hf", "Hf"], "cartesian_positions_angstrom": [[4.836, 5.997, -14.516], [4.301, 9.145, -14.066], [0.577, 0.276, -14.112], [5.993, 3.338, -13.708], [7.455, 9.621, -13.085], [2.7, 7.172, -13.02], [2.952, 0.159, -12.939], [5.081, 5.194, -12.461], [3.003, 4.415, -12.329], [4.307, 1.898, -12.27], [5.972, 7.188, -12.142], [1.21, 3.51, -11.736], [8.161, 11.493, -11.652], [5.677, 10.251, -11.178], [1.398, 1.521, -11.12], [4.666, 8.398, -10.738], [5.539, 4.342, -10.559], [2.615, 8.905, -10.578], [2.114, 6.234, -10.332], [5.725, 2.457, -9.582], [4.262, 1.091, -9.514], [6.564, 9.529, -9.417], [4.077, 11.363, -9.302], [2.509, 2.062, -9.226], [5.704, 7.632, -9.09], [2.96, 4.05, -9.098], [3.156, 9.8, -8.81], [4.357, 0.068, -7.776], [5.731, 5.007, -7.776], [2.81, 6.868, -7.771], [1.546, 3.891, -7.629], [4.148, 3.938, -7.574], [4.457, 7.77, -7.548], [1.434, 0.102, -7.556], [7.444, 9.973, -7.578], [7.103, 7.992, -7.476], [1.433, 1.981, -7.46], [4.363, 10.848, -6.097], [4.37, 1.033, -6.112], [2.989, 4.101, -6.02], [5.728, 7.786, -5.996], [2.744, 9.991, -6.05], [5.927, 1.996, -6.09], [5.93, 9.856, -6.185], [2.798, 2.055, -6.082], [2.827, 6.005, -6.123], [5.826, 5.86, -6.103], [5.802, 4.873, -4.557], [2.89, 7.029, -4.557], [7.328, 10.013, -4.557], [1.364, 1.888, -4.557], [4.192, 3.996, -4.557], [4.5, 7.906, -4.557], [1.58, 3.888, -4.557], [7.111, 8.013, -4.557], [4.309, 0.045, -4.557], [4.382, 11.857, -4.557], [4.339, 10.824, -3.038], [4.352, 1.078, -3.038], [2.982, 4.062, -3.038], [5.709, 7.839, -3.038], [2.729, 9.947, -3.038], [5.962, 1.955, -3.038], [5.926, 9.839, -3.038], [2.766, 2.062, -3.038], [2.847, 5.996, -3.038], [5.844, 5.906, -3.038], [5.802, 4.873, -1.519], [2.89, 7.029, -1.519], [7.328, 10.013, -1.519], [1.364, 1.888, -1.519], [4.192, 3.996, -1.519], [4.5, 7.906, -1.519], [1.58, 3.888, -1.519], [7.111, 8.013, -1.519], [4.309, 0.045, -1.519], [4.382, 11.857, -1.519], [4.339, 10.824, 0.0], [4.352, 1.078, 0.0], [2.982, 4.062, 0.0], [5.709, 7.839, 0.0], [2.729, 9.947, 0.0], [5.962, 1.955, 0.0], [5.926, 9.839, 0.0], [2.766, 2.062, 0.0], [2.847, 5.996, 0.0], [5.844, 5.906, 0.0], [5.802, 4.873, 1.519], [2.89, 7.029, 1.519], [7.328, 10.013, 1.519], [1.364, 1.888, 1.519], [4.192, 3.996, 1.519], [4.5, 7.906, 1.519], [1.58, 3.888, 1.519], [7.111, 8.013, 1.519], [4.309, 0.045, 1.519], [4.382, 11.857, 1.519], [4.339, 10.824, 3.038], [4.352, 1.078, 3.038], [2.982, 4.062, 3.038], [5.709, 7.839, 3.038], [2.729, 9.947, 3.038], [5.962, 1.955, 3.038], [5.926, 9.839, 3.038], [2.766, 2.062, 3.038], [2.847, 5.996, 3.038], [5.844, 5.906, 3.038], [5.802, 4.873, 4.557], [2.89, 7.029, 4.557], [7.328, 10.013, 4.557], [1.364, 1.888, 4.557], [4.192, 3.996, 4.557], [4.5, 7.906, 4.557], [1.58, 3.888, 4.557], [7.111, 8.013, 4.557], [4.309, 0.045, 4.557], [4.382, 11.857, 4.557], [4.338, 10.92, 6.136], [4.351, 1.034, 6.128], [3.018, 4.091, 6.092], [5.677, 7.827, 6.019], [2.754, 10.004, 6.098], [5.976, 1.851, 6.077], [5.9, 9.885, 6.135], [2.784, 2.012, 6.088], [2.877, 6.011, 6.132], [5.842, 5.941, 6.05], [7.309, 9.905, 7.456], [1.386, 2.035, 7.497], [4.403, 7.978, 7.516], [1.642, 3.9, 7.495], [5.928, 4.886, 7.521], [4.42, 3.833, 7.527], [7.112, 8.023, 7.58], [4.374, 0.028, 7.754], [4.344, 11.86, 7.796], [2.882, 6.842, 7.821], [5.563, 7.803, 8.934], [2.743, 1.959, 8.985], [6.008, 5.956, 8.989], [5.958, 2.022, 9.117], [4.278, 3.1, 9.264], [5.784, 11.832, 9.386], [7.132, 10.183, 9.389], [8.683, 11.81, 9.524], [3.34, 5.531, 9.95], [4.342, 10.4, 10.283], [1.645, 2.759, 10.653], [6.13, 4.21, 10.877], [6.52, 6.208, 10.978], [6.01, 9.34, 11.154], [2.062, 8.231, 11.43], [1.813, 0.465, 12.014], [4.443, 4.088, 12.056], [3.086, 10.007, 12.266], [3.737, 7.088, 12.234], [4.758, 0.842, 12.287], [2.775, 2.351, 13.297], [2.089, 4.984, 13.306], [6.246, 10.741, 13.361], [6.971, 7.866, 13.366], [6.172, 2.861, 14.288], [5.496, 5.886, 14.392], [4.729, 8.823, 14.483], [4.045, 11.849, 14.599], [7.808, 9.753, 15.358], [4.183, 0.8, 15.37], [3.52, 3.824, 15.341], [2.705, 6.735, 15.366], [6.277, 7.83, 16.627], [5.507, 10.494, 16.581], [1.856, 1.918, 16.414], [6.906, 4.588, 16.349], [3.816, 8.584, 17.533], [3.133, 11.615, 17.584], [5.312, 2.666, 17.478], [4.652, 5.685, 17.501], [7.001, 9.47, 18.694], [3.294, 0.547, 18.36], [2.632, 3.59, 18.435], [1.872, 6.5, 18.544], [5.328, 7.56, 19.581], [4.594, 10.202, 19.493], [1.019, 1.787, 19.531], [6.126, 4.372, 19.607], [3.161, 8.412, 20.937], [8.095, 11.398, 20.622], [4.358, 2.329, 20.605], [3.794, 5.384, 20.522]]}, "structure_relaxed_in_r2scan": {"lattice_angstrom": [[5.808, 0.0, 0.0], [2.884, 11.902, 0.0], [-2.604, -5.782, 35.738]], "species": ["Hf", "Hf", "Hf", "Hf", "Cu", "Cu", "Cu", "O", "Hf", "Cu", "Hf", "O", "Ga", "Hf", "Hf", "O", "Hf", "Hf", "Ga", "O", "Hf", "O", "Ga", "O", "Hf", "Ga", "O", "O", "Ga", "Ga", "O", "O", "O", "O", "Ga", "O", "Ga", "Ga", "Ga", "Ga", "Ga", "O", "O", "O", "O", "O", "O", "Ga", "Ga", "Ga", "Ga", "O", "O", "O", "O", "O", "O", "Ga", "Ga", "Ga", "Ga", "O", "O", "O", "O", "O", "O", "Ga", "Ga", "Ga", "Ga", "O", "O", "O", "O", "O", "O", "Ga", "Ga", "Ga", "Ga", "O", "O", "O", "O", "O", "O", "Ga", "Ga", "Ga", "Ga", "O", "O", "O", "O", "O", "O", "Ga", "Ga", "Ga", "Ga", "O", "O", "O", "O", "O", "O", "Ga", "Ga", "Ga", "Ga", "O", "O", "O", "O", "O", "O", "Ga", "Ga", "Ga", "Ga", "O", "O", "O", "O", "O", "O", "Ga", "Ga", "O", "O", "Ga", "O", "O", "O", "O", "Ga", "Ga", "O", "O", "O", "Ga", "Hf", "O", "Hf", "Ga", "O", "Hf", "O", "Hf", "Hf", "O", "Ga", "Hf", "Hf", "Hf", "Hf", "Cu", "Cu", "Cu", "Cu", "Hf", "Hf", "Hf", "Hf", "Hf", "Hf", "Hf", "Hf", "Cu", "Cu", "Cu", "Cu", "Hf", "Hf", "Hf", "Hf", "Hf", "Hf", "Hf", "Hf", "Cu", "Cu", "Cu", "Cu", "Hf", "Hf", "Hf", "Hf"], "cartesian_positions_angstrom": [[4.87, 5.981, -14.469], [4.337, 9.142, -14.183], [0.642, 0.264, -14.058], [6.015, 3.297, -13.735], [7.457, 9.605, -13.038], [2.812, 7.223, -12.952], [2.997, 0.061, -12.931], [5.107, 5.224, -12.391], [3.051, 4.439, -12.256], [4.272, 1.88, -12.254], [6.034, 7.251, -12.172], [1.243, 3.466, -11.787], [8.19, 11.499, -11.637], [5.677, 10.18, -11.119], [1.455, 1.524, -11.11], [4.693, 8.367, -10.619], [5.678, 4.4, -10.552], [2.67, 8.937, -10.524], [2.14, 6.258, -10.31], [5.802, 2.518, -9.563], [4.334, 1.19, -9.516], [6.567, 9.528, -9.345], [3.994, 11.388, -9.315], [2.531, 2.082, -9.242], [5.791, 7.59, -9.076], [3.028, 4.127, -9.122], [3.166, 9.803, -8.735], [4.376, 0.107, -7.783], [5.763, 4.971, -7.749], [2.806, 6.857, -7.779], [1.582, 3.883, -7.555], [4.166, 3.924, -7.568], [4.481, 7.715, -7.558], [1.477, 0.114, -7.576], [7.428, 9.986, -7.573], [7.115, 7.992, -7.412], [1.47, 1.989, -7.477], [4.356, 10.871, -6.125], [4.381, 1.032, -6.126], [2.988, 4.102, -6.049], [5.715, 7.786, -6.02], [2.735, 10.023, -6.033], [5.951, 1.973, -6.078], [5.923, 9.873, -6.151], [2.807, 2.043, -6.048], [2.838, 6.002, -6.098], [5.832, 5.861, -6.085], [5.802, 4.873, -4.557], [2.89, 7.029, -4.557], [7.328, 10.013, -4.557], [1.364, 1.888, -4.557], [4.192, 3.996, -4.557], [4.5, 7.906, -4.557], [1.58, 3.888, -4.557], [7.111, 8.013, -4.557], [4.309, 0.045, -4.557], [4.382, 11.857, -4.557], [4.339, 10.824, -3.038], [4.352, 1.078, -3.038], [2.982, 4.062, -3.038], [5.709, 7.839, -3.038], [2.729, 9.947, -3.038], [5.962, 1.955, -3.038], [5.926, 9.839, -3.038], [2.766, 2.062, -3.038], [2.847, 5.996, -3.038], [5.844, 5.906, -3.038], [5.802, 4.873, -1.519], [2.89, 7.029, -1.519], [7.328, 10.013, -1.519], [1.364, 1.888, -1.519], [4.192, 3.996, -1.519], [4.5, 7.906, -1.519], [1.58, 3.888, -1.519], [7.111, 8.013, -1.519], [4.309, 0.045, -1.519], [4.382, 11.857, -1.519], [4.339, 10.824, 0.0], [4.352, 1.078, 0.0], [2.982, 4.062, 0.0], [5.709, 7.839, 0.0], [2.729, 9.947, 0.0], [5.962, 1.955, 0.0], [5.926, 9.839, 0.0], [2.766, 2.062, 0.0], [2.847, 5.996, 0.0], [5.844, 5.906, 0.0], [5.802, 4.873, 1.519], [2.89, 7.029, 1.519], [7.328, 10.013, 1.519], [1.364, 1.888, 1.519], [4.192, 3.996, 1.519], [4.5, 7.906, 1.519], [1.58, 3.888, 1.519], [7.111, 8.013, 1.519], [4.309, 0.045, 1.519], [4.382, 11.857, 1.519], [4.339, 10.824, 3.038], [4.352, 1.078, 3.038], [2.982, 4.062, 3.038], [5.709, 7.839, 3.038], [2.729, 9.947, 3.038], [5.962, 1.955, 3.038], [5.926, 9.839, 3.038], [2.766, 2.062, 3.038], [2.847, 5.996, 3.038], [5.844, 5.906, 3.038], [5.802, 4.873, 4.557], [2.89, 7.029, 4.557], [7.328, 10.013, 4.557], [1.364, 1.888, 4.557], [4.192, 3.996, 4.557], [4.5, 7.906, 4.557], [1.58, 3.888, 4.557], [7.111, 8.013, 4.557], [4.309, 0.045, 4.557], [4.382, 11.857, 4.557], [4.338, 10.919, 6.152], [4.347, 1.036, 6.136], [3.03, 4.098, 6.119], [5.681, 7.83, 6.034], [2.75, 10.008, 6.08], [5.97, 1.858, 6.054], [5.906, 9.892, 6.095], [2.782, 2.019, 6.062], [2.879, 6.019, 6.121], [5.842, 5.94, 6.044], [7.298, 9.943, 7.454], [1.377, 2.022, 7.489], [4.418, 7.99, 7.5], [1.628, 3.895, 7.451], [5.929, 4.9, 7.545], [4.408, 3.865, 7.524], [7.122, 8.047, 7.552], [4.344, 0.03, 7.719], [4.338, 11.844, 7.784], [2.89, 6.856, 7.822], [5.6, 7.821, 8.919], [2.697, 1.972, 8.976], [6.109, 5.991, 8.987], [5.938, 2.049, 9.059], [4.225, 3.101, 9.291], [5.776, 11.858, 9.455], [7.078, 10.182, 9.374], [8.655, 11.868, 9.54], [3.402, 5.581, 9.964], [4.245, 10.371, 10.29], [1.545, 2.697, 10.642], [6.171, 4.251, 10.843], [6.454, 6.285, 11.037], [5.873, 9.344, 11.152], [1.916, 8.159, 11.422], [1.64, 0.441, 12.038], [4.513, 4.078, 12.056], [2.978, 9.968, 12.216], [3.593, 7.004, 12.298], [4.588, 0.8, 12.301], [2.685, 2.382, 13.151], [2.007, 4.842, 13.112], [6.144, 10.657, 13.355], [6.881, 7.975, 13.386], [6.136, 2.785, 14.298], [5.484, 5.837, 14.366], [4.627, 8.752, 14.515], [3.962, 11.788, 14.607], [7.717, 9.734, 15.367], [4.094, 0.77, 15.364], [3.439, 3.781, 15.244], [2.604, 6.69, 15.344], [6.262, 7.787, 16.744], [5.456, 10.446, 16.627], [1.856, 1.864, 16.51], [6.964, 4.631, 16.532], [3.717, 8.524, 17.502], [3.088, 11.541, 17.521], [5.273, 2.621, 17.373], [4.592, 5.649, 17.366], [6.991, 9.419, 18.765], [3.312, 0.502, 18.383], [2.712, 3.543, 18.476], [1.89, 6.448, 18.677], [5.279, 7.474, 19.451], [4.559, 10.158, 19.472], [1.032, 1.698, 19.394], [6.075, 4.281, 19.322], [3.187, 8.373, 20.929], [8.121, 11.358, 20.632], [4.436, 2.271, 20.579], [3.934, 5.319, 20.512]]}}], "notes_on_the_results": {"notes": ["in cells 1 and 2 one or more of the contact's atoms have at least four O neighbours, as in their oxide, which the mixed layer's thickness can miss; the barrier is that of this reacted interface", "the relaxation of cell 1 stopped before it had settled, so those values aren't a fully relaxed interface's", "at electron barriers under 0.31 eV the Fermi level is inside r²SCAN's own conduction band, whose electrons may hold the barrier up", "in all of its cells the two crystals have mixed, so the interface isn't abrupt: the barrier there is that of the mixed layer found, and not of the contact's own crystal and face, and the interface energy includes the heat of that reaction, as far as this thin cell and short search let it go", "the search could add or remove atoms at the chemical potentials given, as if from a reservoir, and the interface energy includes what that gained; had the two crystals been their only source, with pure elements left over, the same cells would give −1.20 J/m², or less if those elements reacted in turn", "the valence edge is the highest level on the k-mesh, without spin–orbit coupling, so the gap and the hole barrier may be a little over this method's converged values"]}, "run_times": ["structure search with the learned potential PET-MAD, 2 runs (189 to 195 atoms): 533 to 1,034 s each on 16 vCPUs (AMD EPYC, Intel Xeon).", "r²SCAN relaxation, 2 runs (189 to 195 atoms): 526 to 2,888 s each on 16 vCPUs (AMD EPYC, Intel Xeon).", "r²SCAN single point (195 atoms): 2,087 s on 16 vCPUs (Intel Xeon).", "r²SCAN single point (189 atoms): 320 s on 16 vCPUs (AMD EPYC)."]}